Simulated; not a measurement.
{"formula": "Ce7O12", "space_group": "R-3", "property": "magnetic ordering temperature, exchange couplings and magnons", "method": {"name": "r²SCAN linear response, with a classical Monte Carlo", "program": "The DFT code and UppASD 6.0.2", "known_error": "Our tests had too few crystals with such spins to give its error, but a weak ferromagnet's temperature can be over ten times too high."}, "notes": ["These values belong to the calculated collinear order, which may well not be the real one, and another order would have others.", "The spins are turned slightly, with all the electrons free to relax, and the energy is mapped on E = −Σ J e·e over pairs of unit vectors, so a positive J favours parallel spins.", "The response is on a k-mesh of 325 points, with 202 empty bands and a smearing of 0.1 eV.", "The response leaves out the U with which the crystal was relaxed.", "The Curie–Weiss temperature is much rougher than an ordering temperature, and can have the wrong sign where couplings compete.", "An element's sites are numbered as they come in the structure.", "The remaining notes are on the crystal's structure and ground state.", "r²SCAN+U can choose the wrong magnetic order, or give one to a crystal that really has none."], "caution": "Some of these results are doubtful; see the notes after them.", "structure": {"cell": {"a": 10.349, "c": 9.632}, "sites": [["Ce", "3a", 0, 0, 0], ["Ce", "18f", 0.0461, 0.2549, 0.6525], ["O", "18f", 0.0347, 0.2205, 0.3978], ["O", "18f", 0.0375, 0.2101, 0.8929]], "relaxed_in": "r²SCAN+U (U = 1 eV on Ce)", "starting_structure": "a measured one from the Crystallography Open Database"}, "values": {"curie_temperature_K": null}, "ground_state": {"method": "r²SCAN+U", "program": "dft", "energy_above_hull_meV_per_atom": 0, "magnetic_order": "ferromagnetic", "kind_of_order_is_decided_in_this_method": false}, "notes_on_the_results": {"notes": ["Because of the f moments of Ce, none of the figures below is given as a value.", "An oxide or a halide without a gap is often a false metal, whose couplings can be far from the real crystal's.", "In this calculation it is a metal. Its spins are Ce2 0.67 μB, with what they induce around them. The moment on Ce1 (0.20 μB) counts as induced, and not as a spin. Spin–orbit coupling is left out, and the functional describes the f moments of Ce badly, so what follows may be far from the truth.", "The chief couplings in meV, each with the first atom's number of such neighbours: Ce2–Ce2 +0.90 (2 at 3.76 Å), +0.62 (2 at 3.80 Å), +1.01 (2 at 3.82 Å), +0.38 (1 at 3.84 Å), +0.63 (1 at 4.12 Å), +0.54 (2 at 4.22 Å).", "All of one atom's couplings add up to: Ce2 +8.36 meV. The model fades them out between 7 and 14 Å, and each sum is of the faded ones, though the chief couplings are given whole.", "In the model this order is stable against every small turn, so no spiral, canting or other order lies lower.", "In a classical Monte Carlo (UppASD) it orders at 26 K, against 32 K in mean field. Moments this small change their size as they turn, which the model leaves out, so the temperatures may be wrong by a factor of two or more. The Curie–Weiss temperature is +32 K.", "Magnons, by UppASD's linear spin-wave theory without anisotropy: their band is 34 meV wide, and the stiffness D of ħω = Dq² is 81 meV Å². That is an exchange stiffness A of 0.44 pJ/m. The higher magnons would be broadened by the electrons' spin flips.", "The remaining notes are on the crystal's structure and ground state.", "The magnetic order is undecided, since the lowest states are too close to rank with confidence.", "The crystal comes out as a metal with its U, which suits insulators: a U favours moments, and an order of charges or orbitals that would open a gap can be missed."]}, "run_times": {"this_property": ["r²SCAN single point (19 atoms, 54 k-points, spin-polarised, light settings): 78 s on 4 vCPUs (AMD EPYC).", "r²SCAN single point with exchange couplings (19 atoms, 325 k-points, spin-polarised): 42 min on 32 vCPUs (AMD EPYC).", "UppASD, classical Heisenberg Monte Carlo temperature scan with the model's ground state and spin waves (6 spins and 684 couplings per cell, supercells of some thousands of spins): 17 s on 16 vCPUs (Intel Xeon).", "Together these used 22 vCPU-hours."]}}